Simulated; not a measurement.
{"formula": "Ba3SrNi2", "space_group": "C2/m", "property": "relaxed structure and formation energy", "method": {"name": "r²SCAN+rVV10", "program": "dft", "known_error": "On crystals of molecules or chains in our tests, it missed measured formation enthalpies by 0.07 eV per atom and volumes by 3% on average. Its competing phases and elements may have used any of our builds. Put on one zero, their energies agreed within 0.13 meV per atom in nine of ten, but about one magnetic run in fifty ended in another state."}, "notes": ["A learned potential took the relaxation's first steps, and DFT finished it. No distortion of lower symmetry was looked for, except any that an order of spins or orbitals brings, so the crystal may be unstable against one.", "The hull is built from a list of measured and predicted phases of these elements, in the same method. Most of those were relaxed by a learned potential and then loosely by DFT, which in a few left the potential's cell as it was.", "In our tests the cohesive energies of 22 transition metals missed by 0.4 eV per atom on average, and a compound carries its elements' errors in proportion.", "The states at the Fermi level are averaged over about 0.1 eV.", "A label such as Ba1 counts that element's sites, in the structure's order.", "Our list of phases has no other structure of this formula, so none was compared.", "r²SCAN+rVV10 can give a metal moments that are too large, or that the real one lacks, and can choose the wrong order."], "caution": "Some of these results are doubtful; see the notes after them.", "values": {"formation_energy_eV_per_atom": 0.031, "energy_above_hull_meV_per_atom": 49, "cohesive_energy_eV_per_atom": 3.04, "band_gap_eV": 0.0, "states_at_fermi_level_per_eV_per_atom": 0.66, "unenhanced_sommerfeld_coefficient_mJ_per_K2_per_mol_of_atoms": 1.55, "density_g_per_cm3": 4.1, "volume_Å3_per_atom": 41.63, "magnetic_order": "ferrimagnetic", "kind_of_order_is_decided_in_this_method": true, "net_moment_μB_per_formula_unit": 0.01, "dimensions_of_bonding": 1, "is_polar": false, "nearest_neighbours_Å": {"Ni–Ni": 2.28, "Ba–Ni": 2.95, "Sr–Ni": 3.01}, "neighbours": {"Ba1": "3 Ni (1 at 2.95 and 2 at 3.30 Å)", "Ba2": "3 Ni (1 at 3.05 and 2 at 3.32 Å)", "Ba3": "3 Ni (1 at 3.03 and 2 at 3.28 Å)", "Sr": "3 Ni (1 at 3.01 and 2 at 3.20 Å)", "Ni1": "2 Ni at 2.29 Å (138° apart), 3 Ba (1 at 2.95 and 2 at 3.30 Å) and 3 Sr (1 at 3.01 and 2 at 3.20 Å)", "Ni2": "2 Ni at 2.28 Å (139° apart) and 6 Ba at 3.03 to 3.32 Å"}, "lowest_mixture_of_other_formulas": [{"formula": "Ba13Sr2", "space_group": "P-1", "share_of_atoms": 0.577, "formation_energy_eV_per_atom": -0.021, "structure_is_from": "Alexandria"}, {"formula": "Sr2Ni3", "space_group": "P-3m1", "share_of_atoms": 0.224, "formation_energy_eV_per_atom": -0.024, "structure_is_from": "OQMD"}, {"formula": "Ni", "share_of_atoms": 0.199}], "energy_above_that_mixture_meV_per_atom": 49}, "structure": {"cell": {"a": 19.495, "b": 4.276, "c": 14.713, "beta": 125.45}, "sites": [["Ba", "4i", 0.0937, 0, 0.4537], ["Ba", "4i", 0.0906, 0, 0.9551], ["Ba", "4i", 0.3362, 0, 0.2274], ["Sr", "4i", 0.3368, 0, 0.7233], ["Ni", "4i", 0.2542, 0, 0.4758], ["Ni", "4i", 0.2571, 0, 0.9796]], "relaxed_in": "r²SCAN+rVV10", "before_relaxation": {"source": "a calculated one from the Alexandria database", "space_group": "C2/m", "cell": {"a": 19.937, "b": 4.309, "c": 14.567, "beta": 126.16}, "sites": [["Ba", "4i", 0.0928, 0, 0.4456], ["Ba", "4i", 0.0928, 0, 0.9517], ["Ba", "4i", 0.335, 0, 0.2324], ["Sr", "4i", 0.3354, 0, 0.7261], ["Ni", "4i", 0.2571, 0, 0.4736], ["Ni", "4i", 0.2573, 0, 0.9725]]}}, "notes_on_the_results": {"notes": ["The strongest bonds, judged by their lengths, form chains, and the shortest contact between those is Ba–Sr at 4.40 Å.", "The formation energy is relative to bcc Ba, fcc Sr (ferromagnetic in r²SCAN+rVV10, unlike the real metal; the moments lower that metal by about 8 meV per Sr atom) and ferromagnetic fcc Ni.", "Its opposed Ni moments are equal, as in an antiferromagnet, and it counts as ferrimagnetic only because no symmetry relates their sites.", "The Ba–Sr contact of 4.40 Å isn't counted as a bond, but is at most 5% longer than the mean of the bonds in the metals Ba and Sr, so the crystal's bonding may well be three-dimensional after all."]}, "run_times": {"relaxation_and_ground_state": ["The learned potential PET-OMat, first guess at the structure, which DFT may not use (12 atoms): 8 s on 4 vCPUs (AMD EPYC).", "r²SCAN+rVV10 single point (12 atoms, 24 k-points, spin-polarised): 69 s on 4 vCPUs (AMD EPYC).", "r²SCAN+rVV10 single point, 26 runs (light settings): from 13 s (12 atoms, 96 k-points) to 3.1 min (24 atoms, 48 k-points, spin-polarised) on 16 vCPUs (AMD EPYC), summing to 36 min.", "r²SCAN+rVV10 relaxation, 3 runs (12 atoms, spin-polarised): from 2.0 min to 4.2 min (both of those: 225 k-points, 5 steps) on 16 vCPUs (AMD EPYC), summing to 8.7 min.", "r²SCAN+rVV10 single point (12 atoms, 96 k-points, spin-polarised, light settings): 4.6 min on 16 vCPUs (AMD EPYC).", "r²SCAN+rVV10 single point with band energies (12 atoms, 225 k-points, bands at 156 k-points, spin-polarised): 97 s on 16 vCPUs (AMD EPYC).", "Together these used 14 vCPU-hours."]}}